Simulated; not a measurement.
{"formula": "NiO", "space_group": "Fm-3m", "property": "the electronic and static permittivities, Born charges and optical vibrations at Γ", "method": {"name": "the dielectric response, starting from the crystal as relaxed in r²SCAN+D4", "program": "our DFT code", "run_in": "r²SCAN+D4, with HSE06's ε∞", "as_run": ["Our DFT code calculated the vibrations at Γ and the Born charges in r²SCAN+D4, from the forces and the Berry phases with atoms moved, for the relaxed crystal, in its magnetic order and averaged over that order's domains. Perturbation theory here doesn't take that functional with spin, so the electronic permittivity is HSE06's, on the same structure. In our tests HSE06's electronic permittivity was 5% below the measured one in MnO, and 7 to 25% below PBEsol+U's in four oxides."], "by_quantity": ["birefringence: HSE06, on the structure from r²SCAN+D4, of the electrons alone, at long wavelengths; in size", "electronic permittivity: HSE06, on the structure from r²SCAN+D4", "refractive index: HSE06, on the structure from r²SCAN+D4, of the electrons alone, at long wavelengths"], "in_general": "Perturbation theory gives the electronic permittivity and, except in most magnets, the Born charges. Where it can't take the ground state's functional, another stands in. Harmonic vibrations give the ions' part. Against measurements, r²SCAN's electronic permittivity was typically 5% off (HSE06's 2%), at worst 31% high or 66% low, and the top frequency 3%. Across 120 crystals, r²SCAN's static permittivity was typically 4% off below 20, and 21% above. Our DFT code gives the electrons' response and force constants. A repeat uses VASP. Our own scripts take slopes where runs give only forces or Berry phases, impose symmetry and sum rules, find the modes, and apply Gonze and Lee's formulas."}, "notes": ["Our DFT code calculated the vibrations at Γ and the Born charges in r²SCAN+D4, from the forces and the Berry phases with atoms moved, for the relaxed crystal, in its magnetic order and averaged over that order's domains. Perturbation theory here doesn't take that functional with spin, so the electronic permittivity is HSE06's, on the same structure. In our tests HSE06's electronic permittivity was 5% below the measured one in MnO, and 7 to 25% below PBEsol+U's in four oxides."], "values": {"electronic_permittivity": "5.12 (in HSE06, on the structure from r²SCAN+D4)", "static_permittivity": 12.2, "refractive_index": "2.263 (in HSE06, on the structure from r²SCAN+D4)", "birefringence": "0 (in HSE06, on the structure from r²SCAN+D4)", "lowest_optical_vibration_at_Γ_in_cm⁻¹": "390 (in r²SCAN+D4)", "highest_vibration_at_Γ_without_the_longitudinal_shift_in_cm⁻¹": "390 (in r²SCAN+D4)", "highest_vibration_at_Γ_with_the_longitudinal_shift_in_cm⁻¹": 602}, "structure": {"cell": {"a": 4.153}, "sites": [["Ni", "4a", 0, 0, 0], ["O", "4b", 0.5, 0.5, 0.5]], "relaxed_in": "r²SCAN+D4", "starting_structure": "a measured one from the Crystallography Open Database"}, "notes_on_the_results": {"notes": ["Electronic permittivity ε∞, with the ions held: 5.12. Well below the gap and above the vibrations, the mean gives a refractive index of 2.263.", "Born charges in e, as means over directions: Ni +2.22, O −2.22.", "Static permittivity, with the ions free and the cell held: 12.2. The ions' part comes from the vibration at 390 cm⁻¹, whose kinetic energy is 79% O and 21% Ni.", "Optical vibrations at Γ, without the longitudinal shift, in cm⁻¹: 390* (×3). Those marked * are infrared-active. With the field that a long polar wave brings, the highest frequency in any direction is 602 cm⁻¹.", "For comparison, the crystal was relaxed again and calculated wholly in PBEsol, with a U of 6.2 eV on Ni, without dispersion forces. Its volume there is 2.0% larger. That gives a mean electronic permittivity of 5.80 and a static one of 12.7, with the lowest vibration at 384 cm⁻¹."]}, "run_times": {"this_calculation": ["Our DFT code, r²SCAN+D4 finite-difference Γ-point phonons with their ground state (4 atoms, 500 k-points, spin-polarised): 25 s on 16 vCPUs (Intel Xeon).", "Our DFT code, r²SCAN+D4 single point with Berry-phase polarisation, 3 runs (4 atoms, 10×10×10 k-mesh, spin-polarised): 36 s to 1.8 min each on 4 vCPUs (Intel Xeon), summing to 4.2 min.", "Our DFT code, HSE06 single point (4 atoms, 108 k-points, spin-polarised): 10 s on 16 vCPUs (AMD EPYC).", "Our DFT code, HSE06 DFPT permittivity and Born charges with their ground state (4 atoms, 108 k-points, 144-point k-mesh for the field's response in a reduced basis, 48-point k-mesh for the exact exchange in that response, spin-polarised): 2.0 min on 16 vCPUs (AMD EPYC).", "Our DFT code, PBEsol+U single point, 2 runs (4 atoms, spin-polarised): 3 s (256 k-points) and 7 s (1,323 k-points) on 4 vCPUs (Intel Xeon).", "Our DFT code, PBEsol+U relaxation (4 atoms, 256 k-points, spin-polarised, 5 steps): 15 s on 4 vCPUs (Intel Xeon).", "Our DFT code, PBEsol+U single point with band energies, 2 runs (4 atoms, 1,323 k-points, spin-polarised): 6 s (bands at 24 k-points) and 8 s (bands at 155 k-points) on 4 vCPUs (Intel Xeon).", "Our DFT code, PBEsol+U DFPT Γ-point phonons, permittivity and Born charges with their ground state (4 atoms, 256 k-points, 256-point k-mesh for the field's response in a reduced basis, spin-polarised): 1.9 min on 4 vCPUs (Intel Xeon).", "Together these used 69 vCPU-minutes."]}}